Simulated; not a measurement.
{"formula": "LaInS3", "space_group": "P2_1/m", "property": "elastic stiffness", "method": {"name": "r²SCAN, from the stresses under strains of about 1% with the atoms relaxed, at 0 K", "program": "dft", "known_error": "In our tests of r²SCAN on semiconductors and insulators without moments, the bulk modulus was typically 6% from the measured one (167 crystals), and the shear modulus 4%, mostly too high (57)."}, "notes": ["The constants are the independent ones, in Voigt's notation, with x along a and y in the plane of a and b.", "The first three moduli are a polycrystal's, as Hill's means of Reuss's and Voigt's bounds, and they give the sound speeds and the Debye temperature. The hydrostatic bulk modulus is a single crystal's, in the limit of zero pressure. The minimum conductivity is Cahill's estimate of what vibrations alone would carry in the same solid fully disordered, at high temperature, and isn't the crystal's.", "An elastically stable crystal can still have unstable vibrations.", "The remaining notes are on the crystal's structure and ground state.", "The gap in r²SCAN is typically 20 to 30% too narrow, by our tests."], "structure": {"cell": {"a": 7.648, "b": 4.003, "c": 7.898, "beta": 97.38}, "sites": [["La", "2e", 0.1285, 0.25, 0.2785], ["In", "2e", 0.6527, 0.25, 0.1601], ["S", "2e", 0.1227, 0.25, 0.8929], ["S", "2e", 0.5843, 0.25, 0.8311], ["S", "2e", 0.7988, 0.25, 0.4629]], "relaxed_in": "r²SCAN", "starting_structure": "a calculated one from the Alexandria database"}, "values": {"bulk_modulus_GPa": 70.2, "shear_modulus_GPa": 30.5, "young_modulus_GPa": 79.9, "poisson_ratio": 0.31, "elastically_stable": true, "elastic_constants_GPa": {"C11": 88.9, "C12": 37.0, "C13": 57.0, "C22": 124, "C23": 62.3, "C33": 133, "C44": 37.4, "C55": 31.6, "C66": 25.2, "C15": 6.9, "C25": 6.1, "C35": -1.7, "C46": 3.4}, "density_g_per_cm3": 4.85, "hydrostatic_bulk_modulus_GPa": 67.2, "bulk_modulus_bounds_GPa": [67.2, 73.2], "shear_modulus_bounds_GPa": [29.5, 31.5], "universal_anisotropy_index": 0.42, "bulk_over_shear_modulus": 2.3, "young_moduli_along_x_y_z_GPa": [61.8, 92.2, 80.9], "linear_compressibilities_along_x_y_z_per_TPa": [8.4, 4.88, 1.6], "longitudinal_sound_speed_km_per_s": 4.78, "transverse_sound_speed_km_per_s": 2.51, "mean_sound_speed_km_per_s": 2.81, "debye_temperature_K": 290, "minimum_lattice_thermal_conductivity_W_per_m_K": 0.66}, "measured": ["Measured on InLaS3 (orthorhombic, Pbam): density 4.58 g/cm³ (X-ray density).", "Measured on InLaS3 (orthorhombic, Pbam): density 4.65 g/cm³ (directly measured density).", "Measured on InLaS3 (orthorhombic, Pbam): density 4.73 g/cm³ (directly measured density)."], "ground_state": {"method": "r²SCAN", "program": "dft", "energy_above_hull_meV_per_atom": 45, "magnetic_order": "none"}, "notes_on_the_results": {"notes": ["The remaining notes are on the crystal's structure and ground state.", "Another structure of this formula, one from OQMD in space group Pnma, lies 25 meV per atom below the crystal."]}, "run_times": {"this_property": ["r²SCAN relaxation in a fixed cell for the elastic constants, 9 runs (10 atoms, 80 k-points): from 9 s (3 steps) to 31 s (5 steps) on 16 vCPUs (Intel Xeon), summing to 2.8 min."]}}